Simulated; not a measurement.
{"formula": "BaB6", "space_group": "Pm-3m", "property": "Seebeck coefficient against doping and temperature", "of": {"carriers": "holes"}, "method": {"name": "Boltzmann equation at a constant relaxation time, on r²SCAN's bands with spin–orbit coupling", "program": "The DFT code and BoltzTraP2 26.3.1", "known_error": "In our tests on six undoped semimetals at 300 K, it had the wrong sign in four, and missed the measured coefficients by 9 to 177 μV/K. In later tests with the DFT code on ScAs and WSi₂, whose bands overlap by over 1 eV, it had the right signs, and missed their small coefficients by up to 7 μV/K. In our tests on 18 doped crystals with gaps under 1 eV in r²SCAN, it missed 76 measured coefficients by 24 μV/K in the median, and nine in ten by under 100."}, "notes": ["BoltzTraP2 interpolated the bands from 112 k-points that symmetry leaves distinct, and misses further points near the edges by about 1 meV.", "Each mass is that of one parabolic band with as many holes and the same conductivity or Seebeck coefficient. Those are of the holes alone, and count the undoped crystal's own among them.", "While one sign of carrier conducts, the coefficient depends on how the relaxation time changes with energy, and not on its length. The second set of values has scattering in proportion to the density of states, which in doped crystals missed measurements by more, nearly always falling short, and sometimes had the wrong sign.", "Doping only moves the Fermi level in the static crystal's bands, which is crude at 10²¹ per cm³. Phonon drag and polarons are left out, and whether the crystal can be so doped or so heated isn't calculated."], "caution": "Some of these results are doubtful; see the notes after them.", "structure": {"cell": {"a": 4.268}, "sites": [["Ba", "1a", 0, 0, 0], ["B", "6f", 0.2058, 0.5, 0.5]], "relaxed_in": "r²SCAN", "starting_structure": "a measured one from the Crystallography Open Database"}, "values": {"net_doping_per_cm3": [1e+18, 1e+19, 1e+20, 1e+21], "seebeck_coefficient_microvolt_per_K": {"300 K": [18, 106, 128, 47], "600 K": [2, 26, 152, 90], "900 K": [-10, 1, 92, 122]}, "seebeck_coefficient_with_scattering_by_density_of_states_microvolt_per_K": {"300 K": [-75, -21, 70, -8], "600 K": [-89, -81, 11, 29], "900 K": [-96, -94, -63, 50]}, "conductivity_over_relaxation_time_1e18_per_ohm_m_s": {"300 K": [1.7, 1.8, 8.2, 55], "600 K": [5.8, 5.8, 8.8, 51], "900 K": [11, 11, 12, 49]}, "undoped_seebeck_coefficient_microvolt_per_K": {"300 K": 7, "600 K": -1, "900 K": -11}, "undoped_seebeck_coefficient_with_scattering_by_density_of_states_microvolt_per_K": {"300 K": -80, "600 K": -90, "900 K": -97}, "undoped_conductivity_over_relaxation_time_1e18_per_ohm_m_s": {"300 K": 1.7, "600 K": 5.8, "900 K": 11}, "undoped_carriers_of_each_sign_per_cm3": {"300 K": 8.4e+18, "600 K": 3.2e+19, "900 K": 7e+19}, "fermi_level_below_the_valence_band_top_eV": {"300 K": [-0.02, -0.01, 0.06, 0.25], "600 K": [-0.05, -0.04, 0.03, 0.23], "900 K": [-0.07, -0.06, -0.01, 0.2]}, "conductivity_mass_in_electron_masses": {"300 K": [0.33, 0.33, 0.35, 0.51], "600 K": [0.38, 0.38, 0.4, 0.55], "900 K": [0.46, 0.46, 0.47, 0.58]}, "seebeck_mass_in_electron_masses": {"300 K": [1.0, 1.0, 1.1, 1.6], "600 K": [1.2, 1.2, 1.2, 1.6], "900 K": [1.4, 1.4, 1.4, 1.6]}, "highest_power_factor_over_relaxation_time_1e10_W_per_m_K2_s": {"300 K": 14, "600 K": 42, "900 K": 72}, "doping_at_that_power_factor_per_cm3": {"300 K": 1e+20, "600 K": 7e+20, "900 K": 1e+21}, "seebeck_coefficient_at_that_power_factor_microvolt_per_K": {"300 K": 109, "600 K": 105, "900 K": 122}, "gap_of_these_bands_eV": 0.03}, "ground_state": {"method": "r²SCAN", "program": "dft", "energy_above_hull_meV_per_atom": 0, "magnetic_order": "none"}, "notes_on_the_results": {"notes": ["The undoped crystal's own electrons and holes change the coefficient by 10 μV/K or more up to 10¹⁹ per cm³ at 300 K, up to 10²⁰ at 600 K and up to 10²⁰ at 900 K, and the second set's often at heavier doping and lower temperature too. Those values, of which some even have their sign reversed, hang on the gap, and on giving electrons and holes the same relaxation time. r²SCAN usually makes a gap too narrow. HSE06 gives these bands a gap of 0.40 eV.", "The bands have a gap of 0.03 eV, against a gap or overlap of under 0.05 eV without spin–orbit coupling. A narrow gap or an overlap can change much with the method, and these results with it.", "Within 0.3 eV of their top, the valence bands have maxima at X (3 valleys). Valleys with a barrier of under 15 meV between them count as one.", "If the real crystal has a gap, even HSE06 may leave it too narrow or closed, since the structure was relaxed without one, which can move the bonds that set it.", "The undoped values hang on the gap, and the coefficient above all on the assumption that electrons and holes have the same relaxation time. At 300 K the two sets disagree even in its sign, so the bands alone don't settle it.", "The highest power factor is sought among the dopings of 10¹⁷ to 10²¹ per cm³ that give the coefficient the carriers' own sign, and leave the Fermi level within 0.5 eV of the gap. At 900 K it is still rising at one of those limits.", "The remaining notes are on the crystal's structure and ground state.", "The ground state's bands, in r²SCAN, touch or overlap only slightly, and that functional can close a real gap."]}, "run_times": {"this_property": ["r²SCAN+SOC single point with band energies, 3 runs (7 atoms, 256 k-points): from 9 s (bands at 4 k-points) to 11 s (bands at 39 k-points) on 4 vCPUs (AMD EPYC), summing to 30 s.", "r²SCAN+SOC single point with band energies (7 atoms, 256 k-points, bands at 73 k-points): 7 s on 16 vCPUs (AMD EPYC).", "BoltzTraP2, band interpolation and Boltzmann transport (7 atoms, 4 bands, 112 irreducible k-points): 10 s on 4 vCPUs (AMD EPYC).", "BoltzTraP2, band interpolation and search for valleys (7 atoms, 4 bands, 112 irreducible k-points): 11 s on 4 vCPUs (AMD EPYC).", "Together these used 5.3 vCPU-minutes."]}}